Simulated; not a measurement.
{"formula": "Ba2CaRh", "space_group": "Immm", "property": "electric field gradients and quadrupole couplings", "method": {"name": "r²SCAN+rVV10", "program": "dft", "known_error": "These runs use the DFT code's usual PAW data, as the ground state did."}, "notes": ["The gradients are for atoms at rest. Vzz is the tensor's principal value of largest size. A coupling is the size of eQVzz/h, for the isotope's tabulated quadrupole moment Q (Stone, IAEA, INDC(NDS)-0833, 2021)."], "caution": "Some of these results are doubtful; see the notes after them.", "values": {"sites": {"Ba": {"Vzz_1e21_V_per_m2": -2.31, "asymmetry": 0.56, "Vzz_axis": "along a", "isotope": "137Ba", "quadrupole_coupling_size_MHz": 13.2, "highest_NQR_line_MHz": 6.94}, "Ca": {"Vzz_1e21_V_per_m2": -4.46, "asymmetry": 0.07, "isotope": "43Ca", "quadrupole_coupling_size_MHz": 4.4, "highest_NQR_line_MHz": 0.943}, "Rh": {"Vzz_1e21_V_per_m2": 4.3, "asymmetry": 0.11}}}, "structure": {"cell": {"a": 4.491, "b": 5.701, "c": 13.022}, "sites": [["Ba", "4i", 0, 0, 0.347], ["Ca", "2a", 0, 0, 0], ["Rh", "2d", 0.5, 0, 0.5]], "relaxed_in": "r²SCAN+rVV10", "starting_structure": "a calculated one from the Alexandria database"}, "ground_state": {"method": "r²SCAN+rVV10", "program": "dft", "energy_above_hull_meV_per_atom": 24, "magnetic_order": "ferromagnetic", "kind_of_order_is_decided_in_this_method": false}, "notes_on_the_results": {"notes": ["At Ca and Rh, a coarser mesh of k-points may change the gradient by up to a quarter, or by 0.04 × 10²¹ V/m² where it is small.", "The remaining notes are on the crystal's structure and ground state.", "The magnetic order is undecided, since no order with opposed spins was tried. DFT often gives a metal weak moments that the real one lacks, so this one's may not be real."]}, "run_times": {"this_property": ["r²SCAN+rVV10 single point with electric field gradients (4 atoms, 6,480 k-points, spin-polarised): 4.1 min on 16 vCPUs (Intel Xeon).", "r²SCAN+rVV10 single point with electric field gradients on a coarser k-mesh as a check (4 atoms, 2,560 k-points, spin-polarised): 6.8 min on 4 vCPUs (Intel Xeon).", "Together these used 93 vCPU-minutes."]}}